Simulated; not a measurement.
{"formula": "NaBa4Mn2O9", "space_group": "P321", "property": "band gap", "method": {"name": "HSE06, without phonons or spin–orbit coupling", "program": "dft", "known_error": "In our tests on 44 magnetic insulators of 3d metals, HSE06 missed the measured gap, mostly an edge of absorption, by 0.7 eV on average, and was usually too wide."}, "notes": ["HSE06 can hold up moments and open a false gap in a compound that is really a metal, as many with one d electron or a mixed valence are.", "The remaining notes are on the crystal's structure and ground state.", "r²SCAN+U can choose the wrong magnetic order, or give one to a crystal that really has none."], "caution": "The crystal's structure or ground state is in some doubt; see the notes after the results.", "values": {"band_gap_eV": 0.21, "gap_type": "direct", "valence_top_at": "Γ", "conduction_bottom_at": "Γ", "least_direct_gap_eV": 0.21, "sizes_of_the_largest_moments_within_atomic_spheres_μB": {"Mn": 2.57, "O": 0.13}}, "structure": {"cell": {"a": 10.047, "c": 8.206}, "sites": [["Na", "1a", 0, 0, 0], ["Na", "2d", "1/3", "2/3", 0.2437], ["Ba", "3e", 0.3553, 0, 0], ["Ba", "3f", 0.3259, 0, 0.5], ["Ba", "6g", 0.0238, 0.6879, 0.746], ["Mn", "2c", 0, 0, 0.3385], ["Mn", "2d", "1/3", "2/3", 0.5785], ["Mn", "2d", "1/3", "2/3", 0.9067], ["O", "3f", 0.8558, 0, 0.5], ["O", "6g", 0.0074, 0.1619, 0.219], ["O", "6g", 0.1815, 0.5257, 0.7451], ["O", "6g", 0.1823, 0.673, 0.4643], ["O", "6g", 0.1837, 0.6791, 0.0289]], "relaxed_in": "r²SCAN+U (U = 1.7 eV on Mn)", "starting_structure": "a calculated one from the Materials Project"}, "ground_state": {"method": "r²SCAN+U", "program": "dft", "energy_above_hull_meV_per_atom": 0, "band_gap_eV": 0.0, "magnetic_order": "ferromagnetic"}, "notes_on_the_results": {"notes": ["Both edges belong to the majority spin.", "The valence bands are as high at K, to within 0.01 eV.", "The remaining notes are on the crystal's structure and ground state.", "The Mn ions lie on a symmetry axis and, by a rough count from the net moment, may have their d level partly filled. Uniform strains that split it led to no clearly lower state, but no run started from a Jahn–Teller distortion that alternates from ion to ion. So r²SCAN+U could have missed a gap that needs such a distortion, or an order of the orbitals or charges.", "The ground state's Fermi level lies about 0.2 eV below a gap of about 2.7 eV, with 3 holes between them for every 48 atoms.", "The crystal comes out as a metal with its U, which suits insulators: a U favours moments, and an order of charges or orbitals that would open a gap can be missed."]}, "run_times": {"this_property": ["HSE06 single point with band energies, 3 runs (48 atoms, 18 k-points, spin-polarised): from 3.4 min (bands at 3 k-points) to 8.1 min (bands at 7 k-points) on 32 vCPUs (Intel Xeon), summing to 17 min.", "PBEsol+U single point, 6 runs (48 atoms, 9 k-points, spin-polarised): 28 to 98 s each on 4 vCPUs, summing to 7.2 min.", "PBEsol+U search for the lowest filling of the orbitals (48 atoms, 9 k-points, spin-polarised, light settings): 3.9 min on 4 vCPUs (Intel Xeon).", "Together these used 9.6 vCPU-hours."]}}